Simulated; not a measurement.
{"formula": "K3GeO3(NH2)", "space_group": "P-1", "property": "quasiparticle band gap", "method": {"name": "G₀W₀ from r²SCAN, without phonons or spin–orbit coupling, but for the values that name the coupling", "program": "dft", "known_error": "In our tests on 25 oxides such as SnO₂, CaO and LaAlO₃, G₀W₀ from r²SCAN missed 12 measured band gaps by 0.4 eV on average, either way, and lay 0.3 above 13 edges of absorption."}, "notes": ["For the gap with spin–orbit coupling, each band edge is moved as the coupling moves it in r²SCAN.", "Excitons absorb light below this gap: by some tens of meV in a covalent semiconductor, by up to several tenths of an eV in an oxide, and by 1 to 4 eV where molecular ions or separate groups, such as NO₂⁻ or VO₄³⁻, hold them.", "The DFT code gives the quasiparticle levels, and our own scripts extrapolate them in plane waves and k-points and interpolate them onto a denser mesh of k-points.", "Coordinates of k are in the reciprocal axes of the conventional cell."], "structure": {"cell": {"a": 6.36, "b": 6.663, "c": 7.18, "alpha": 96.88, "beta": 102.04, "gamma": 91.74}, "sites": [["K", "2i", 0.1522, 0.1969, 0.4831], ["K", "2i", 0.2176, 0.5216, 0.8702], ["K", "2i", 0.2638, 0.0889, 0.0285], ["Ge", "2i", 0.2904, 0.7039, 0.3076], ["O", "2i", 0.0676, 0.8477, 0.2386], ["O", "2i", 0.2237, 0.4442, 0.2418], ["O", "2i", 0.4951, 0.2192, 0.7925], ["N", "2i", 0.356, 0.7486, 0.5821], ["H", "2i", 0.4019, 0.8976, 0.6318], ["H", "2i", 0.4866, 0.6686, 0.6344]], "relaxed_in": "r²SCAN", "starting_structure": "a calculated one from the Materials Project"}, "values": {"band_gap_eV": 6.17, "gap_type": "indirect, but nearly direct", "valence_top_at": "zone-boundary point k = (0.5, 0.5, −0.5)", "conduction_bottom_at": "Γ", "least_direct_gap_eV": 6.25, "least_direct_gap_at": "Γ", "numerical_error_eV": 0.08, "quasiparticle_weight_at_valence_top": 0.78, "quasiparticle_weight_at_conduction_bottom": 0.86, "gap_between_the_same_states_in_r²SCAN_eV": 3.97, "gap_between_the_same_states_with_bare_exchange_eV": 13.1, "band_gap_with_spin_orbit_eV": 6.18, "least_direct_gap_with_spin_orbit_eV": 6.25}, "ground_state": {"method": "r²SCAN", "program": "dft", "energy_above_hull_meV_per_atom": 0, "band_gap_eV": 3.97, "magnetic_order": "none"}, "notes_on_the_results": {"notes": ["On 18 k-points, with the screening and the empty bands cut off at 100 eV, G₀W₀'s gap is an unconverged 5.70 eV. Extrapolating the mesh, from 12 and 18 points, changes that by −0.01 eV. Extrapolating the basis, by runs with harder PAW files and cutoffs of up to 260 eV on a coarser mesh, and by a remainder that is fitted to higher cutoffs in small cells, changes it by +0.48 eV. The numerical error is about ±0.08 eV, mostly from the basis.", "Spin–orbit coupling changes r²SCAN's gap by under 0.02 eV."]}, "run_times": {"this_property": ["G₀W₀@r²SCAN quasiparticle energies with their ground state, 3 runs (20 atoms): from 22 s (12 k-points, 736 bands, 100 eV screening cutoff) to 1.7 min (2 k-points, 2,874 bands, 260 eV screening cutoff) on 16 vCPUs (Intel Xeon), summing to 2.5 min.", "G₀W₀@r²SCAN quasiparticle energies with their ground state, 3 runs (20 atoms, 2 k-points): from 13 s (736 bands, 100 eV screening cutoff) to 55 s (1,485 bands, 165 eV screening cutoff) on 4 vCPUs (Intel Xeon), summing to 2.0 min.", "r²SCAN single point with band energies (20 atoms, 36 k-points, bands at 13 k-points): 5 s on 16 vCPUs (Intel Xeon).", "r²SCAN+SOC single point with band energies (20 atoms, 36 k-points, with a search for the band edges over many further k-points): 27 s on 16 vCPUs (Intel Xeon).", "Together these used 57 vCPU-minutes."]}}